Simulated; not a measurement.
{"formula": "Cs4RbK3H8", "space_group": "R-3m", "property": "band gap", "method": {"name": "HSE06, without phonons or spin–orbit coupling, but for the values that name the coupling", "program": "dft", "known_error": "In our tests on 150 semiconductors to which it gave 1 to 4 eV, HSE06 missed the measured gap by 0.3 eV on average, and was up to about 1 eV too narrow in ionic ones."}, "notes": ["Whether the gap is direct is left open, since the calculated cell is nearly 4 copies of a smaller one, whose bands it folds together."], "values": {"band_gap_eV": 3.41, "gap_type": null, "least_direct_gap_eV": null, "band_gap_with_spin_orbit_eV": 3.4}, "structure": {"cell": {"a": 8.406, "c": 21.124}, "sites": [["Cs", "3a", 0, 0, 0], ["Cs", "9e", 0.5, 0, 0], ["Rb", "3b", 0, 0, 0.5], ["K", "9d", 0.5, 0, 0.5], ["H", "6c", 0, 0, 0.241], ["H", "18h", 0.1639, 0.8361, 0.0914]], "relaxed_in": "r²SCAN+rVV10", "starting_structure": "a calculated one from the Alexandria database"}, "ground_state": {"method": "r²SCAN+rVV10", "program": "dft", "energy_above_hull_meV_per_atom": 18, "band_gap_eV": 2.73, "magnetic_order": "none"}, "notes_on_the_results": {"notes": ["The gap with spin–orbit coupling is HSE06's, less the 0.01 eV that the coupling takes from the gap in r²SCAN on this structure."]}, "run_times": {"this_property": ["HSE06 single point with band energies (16 atoms, 3×3×3 k-mesh, bands at 3 k-points): 17 s on 16 vCPUs (Intel Xeon).", "r²SCAN single point, 2 runs (16 atoms): 4 s (3×3×3 k-mesh) and 7 s (98 k-points) on 4 vCPUs (AMD EPYC).", "r²SCAN single point with band energies (16 atoms, 3×3×3 k-mesh, bands at 35 k-points): 7 s on 16 vCPUs (Intel Xeon).", "r²SCAN single point with band energies (16 atoms, 3×3×3 k-mesh, bands at 3 k-points): 4 s on 4 vCPUs (AMD EPYC).", "r²SCAN+SOC single point with band energies (16 atoms, 3×3×3 k-mesh, with a search for the band edges over many further k-points): 9 s on 16 vCPUs (Intel Xeon).", "Together these used 9.8 vCPU-minutes.", "Of these, the runs added for a study of the band edges with spin–orbit coupling (methods run: r²SCAN, r²SCAN+SOC) used 5.3 vCPU-minutes.", "A calculation may also rest on runs that weren't added for it."]}}